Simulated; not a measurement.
{"formula": "Ra2MnPuO6", "space_group": "Fmmm", "property": "effective masses", "method": {"name": "r²SCAN+U without spin–orbit coupling or phonons, as the bare bands' conductivity masses, averaged over each edge's carriers at 300 K", "program": "Our DFT code and BoltzTraP2 26.3.1", "known_error": "We have no test on magnets or on bands as narrow as its electrons', whose masses depend strongly on the functional and the U, and whose real carriers often hop as small polarons."}, "notes": ["A carrier's mass is the harmonic mean over directions.", "The distance to the next band is the least at one k-point, among the states within 0.1 eV of the edge.", "The moments are held in their order, which a real crystal may have lost at 300 K. Another order, even of nearly the same energy, can halve or double a heavy mass.", "Values are capped at 50 mₑ. A heavier mass is only rough, and the interpolation's noise can make it far too light.", "These masses can depend strongly on the U, and with the same U two codes differed by a quarter in one of our tests. Real carriers in such a crystal may hop as small polarons, which are left out.", "In reality an actinide's 5f bands are much changed by spin–orbit coupling and by correlation, which are left out, so the figures for any edge that is made of them are only a rough guide.", "The remaining notes are on the crystal's structure and ground state.", "Nearly all the compounds of Ra from which the hull is built are copies of like elements' compounds, so a missing competing phase is likelier than usual.", "A partly filled 5f shell has several states in r²SCAN, and a calculation can end in one that is up to 0.1 eV per atom above the lowest, with another gap and another ranking of the magnetic orders. An order of the 5f electrons can distort a crystal far more here than it really does: in our tests it strained a cubic one by 3.5%.", "r²SCAN puts the filled 5f levels of plutonium too high and the empty ones too low, so the real gap may be much wider than r²SCAN's, as it was by 1.5 to 2 eV in our tests of three dioxides.", "With spin–orbit coupling a gap in r²SCAN+U is usually too narrow, so it needn't be nearer the real one than the gap without.", "r²SCAN+U can choose the wrong magnetic order, or give one to a crystal that really has none."], "caution": "Some of these results are doubtful; see the notes after them.", "values": {"electron_mass_mₑ": "over 50", "electron_masses_by_direction_mₑ": {"along c": "over 50", "along a": "over 50", "along b": "over 50"}, "electron_density_of_states_mass_mₑ": 23, "effective_density_of_conduction_states_at_300_K_per_cm3": 2.8e+21, "distance_to_the_next_conduction_band_of_its_spin_eV": 0.14, "hole_mass_mₑ": 2.4, "hole_masses_by_direction_mₑ": {"along a": 1.4, "along b": 1.9, "along c": "over 50"}, "hole_density_of_states_mass_mₑ": 3.6, "effective_density_of_valence_states_at_300_K_per_cm3": 1.7e+20, "distance_to_the_next_valence_band_of_its_spin_eV": 0.34}, "structure": {"cell": {"a": 8.325, "b": 8.383, "c": 8.719}, "sites": [["Ra", "8f", 0.25, 0.25, 0.25], ["Mn", "4a", 0, 0, 0], ["Pu", "4b", 0, 0, 0.5], ["O", "8g", 0.2352, 0, 0], ["O", "8h", 0, 0.2304, 0], ["O", "8i", 0, 0, 0.2713]], "relaxed_in": "r²SCAN+U (U = 1.7 eV on Mn)", "starting_structure": "a guess, made by putting other elements into another crystal's structure, with its cell estimated from like compounds, by learned potentials and a fit to DFT's volumes"}, "ground_state": {"method": "r²SCAN+U", "program": "our DFT code", "energy_above_hull_meV_per_atom": 17, "magnetic_order": "antiferromagnetic"}, "repeats": [{"of": "a calculation of effective masses", "report": ["Carrier masses, on the structure that our DFT code relaxed, by BoltzTraP2 on VASP's bands in r²SCAN+U without spin–orbit coupling, whose gap is 0.91 eV. They are averaged over the carriers in all of a band edge's valleys at 300 K, with one relaxation time.", "Electrons: 64 mₑ along a, 69 along c and 82 along b, with a harmonic mean of 71. Their density-of-states mass, with all bands and valleys, is 22.7 mₑ. At the edge's own wavevector, the next band of its spin lies 0.18 eV higher. Among the states within 0.1 eV of the edge, that vertical distance falls to about 0.16 eV.", "Holes: 1.46 mₑ along a, 1.87 along b and 1300 along c, with a harmonic mean of 2.46. Their density-of-states mass, with all bands and valleys, is 3.64 mₑ. At the edge's own wavevector, the next band of its spin lies 0.41 eV lower. Among the states within 0.1 eV of the edge, that vertical distance falls to about 0.34 eV.", "A mass over 50 mₑ is only rough, and the interpolation's noise can make it far too light.", "The magnetic cell is twice as large as the crystal's primitive cell. That folds the bands, so the next band can be the same one, brought from another wavevector.", "Each run chooses its own uniform k-mesh, which here has 192 points, so part of any difference from another run may be the mesh's.", "These masses can depend strongly on the U, and with the same U two codes differed by a quarter in one of our tests. Real carriers in such a crystal may hop as small polarons, which are left out.", "In reality an actinide's 5f bands are much changed by spin–orbit coupling and by correlation, which are left out, so the figures for any edge that is made of them are only a rough guide.", "VASP can't search for the lowest filling of the d orbitals, so it was started from the one that our DFT code found, and kept that."], "run_times": {"this_calculation": ["Our DFT code, r²SCAN+U single point, 3 runs (20 atoms, 32 k-points, spin-polarised): from 47 s to 56 s (light settings) on 4 vCPUs (Intel Xeon), summing to 2.5 min.", "Our DFT code, r²SCAN+U single point (20 atoms, 144 k-points, spin-polarised): 30 s on 16 vCPUs (Intel Xeon).", "Our DFT code, r²SCAN+U search for the lowest filling of the orbitals, 2 runs (20 atoms, 8 k-points, spin-polarised, light settings): 33 s to 2.5 min each on 4 vCPUs (Intel Xeon).", "BoltzTraP2, band interpolation and Boltzmann transport (20 atoms, 8 bands, 307 irreducible k-points): 5 s on 4 vCPUs (AMD EPYC)."]}}], "notes_on_the_results": {"notes": ["Electrons: 64 mₑ along c, 70 along a and 89 along b, with a harmonic mean of 73. Their density-of-states mass, with all bands and valleys, is 23.4 mₑ. At the edge's own wavevector, the next band of its spin lies 0.17 eV higher. Among the states within 0.1 eV of the edge, that vertical distance falls to about 0.14 eV.", "Holes: 1.37 mₑ along a, 1.88 along b and 1200 along c, with a harmonic mean of 2.38. Their density-of-states mass, with all bands and valleys, is 3.57 mₑ. At the edge's own wavevector, the next band of its spin lies 0.41 eV lower. Among the states within 0.1 eV of the edge, that vertical distance falls to about 0.34 eV.", "The gap of these bands, 0.92 eV, is well under HSE06's, 2.81, so their edges may be other states than the real ones, or have other shapes.", "The magnetic cell is twice as large as the crystal's primitive cell. That folds the bands, so the next band can be the same one, brought from another wavevector.", "The remaining notes are on the crystal's structure and ground state.", "The crystal's structure is within 0.1 Å of space group I4/mmm.", "The crystal's relaxation began in space group Fm-3m with 10 atoms in the primitive cell, and didn't keep that symmetry.", "The ground state's moments on plutonium are the spins alone, without the orbital moments that spin–orbit coupling brings. The real moments on plutonium, and their order, may be quite different, or they may vanish.", "The pattern of the opposed spins is in doubt, since the order that was lowest in rougher runs seems to lack a change of structure by which the ground state gained.", "Against the structure on which the magnetic orders were first compared, the lowest one's relaxation strains the crystal by up to 3.0% and shifts atoms by up to 0.16 Å."]}, "run_times": {"this_property": ["Our DFT code, r²SCAN+U single point with band energies, 6 runs (20 atoms, 192 k-points, spin-polarised): from 29 s (bands at 1 k-point) to 2.6 min (bands at 320 k-points) on 16 vCPUs (Intel Xeon), summing to 8.5 min.", "BoltzTraP2, band interpolation and Boltzmann transport (20 atoms, 8 bands, 338 irreducible k-points): 4 s on 4 vCPUs (Intel Xeon).", "Together these used 2.3 vCPU-hours."]}}